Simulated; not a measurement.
{"formula": "Ag2AuSn", "space_group": "I-4m2", "property": "Mössbauer parameters", "of": {"nucleus": "197Au"}, "method": {"name": "r²SCAN", "program": "dft", "known_error": "Those of linear gold(I) were 11 to 38% too small, and those of square-planar gold(III) up to 1.9 mm/s off, most of all where the measured one is near zero."}, "notes": ["Spin–orbit coupling is left out, which can move the gradients at and beside Au and Sn. In our tests it moved some heavy elements' by next to nothing, and Bi's in Bi₂Se₃ by over half."], "values": {"sites": {"Au": {"isomer_shift_mm_per_s": null, "quadrupole_splitting_mm_per_s": 0.25, "Vzz_1e21_V_per_m2": 2.38, "asymmetry": 0, "Vzz_axis": "along c"}}}, "structure": {"cell": {"a": 4.37, "c": 7.936}, "sites": [["Ag", "2a", 0, 0, 0], ["Ag", "2c", 0, 0.5, 0.25], ["Au", "2b", 0, 0, 0.5], ["Sn", "2d", 0, 0.5, 0.75]], "relaxed_in": "r²SCAN", "starting_structure": "a calculated one from the Alexandria database"}, "ground_state": {"method": "r²SCAN", "program": "dft", "energy_above_hull_meV_per_atom": 57, "magnetic_order": "none"}, "notes_on_the_results": {"notes": ["The parameters are for atoms at rest. Velocities are for the γ ray of 77.3 keV. The splitting has the sign of eQVzz, for the ground level's tabulated quadrupole moment Q of +547 mb (Stone, IAEA, INDC(NDS)-0833, 2021).", "At Au the isomer shift comes out as +1.88 mm/s.", "By Löwdin's projections in the DFT code, Au's d orbitals hold 9.72 electrons, and dxy + dx²−y² − (dxz + dyz)/2 − dz² is +0.02, with z along the axis of Vzz. These counts move charge from anions to cations, so they compare only between sites with like neighbours, and to about 0.03 electron. A positive imbalance makes Vzz more positive, but uneven p orbitals, which aren't counted, often outweigh it.", "The isomer shift is against a source in Pt, from the density at the nucleus by a straight line that is fitted to the measured shifts of 12 sites. It misses those by nearly a fifth of their range, so the shift isn't given as a value."]}, "run_times": {"this_property": ["r²SCAN single point with electric field gradients (4 atoms, 15,552 k-points): 86 s on 4 vCPUs (Intel Xeon).", "r²SCAN single point with electric field gradients on a coarser k-mesh as a check (4 atoms, 5,488 k-points): 36 s on 4 vCPUs (Intel Xeon).", "r²SCAN single point (4 atoms, 15×15×15 k-mesh): 40 s on 4 vCPUs (AMD EPYC).", "Together these used 11 vCPU-minutes."]}}